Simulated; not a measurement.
{"formula": "TaNiPt6", "space_group": "Fmmm", "property": "altermagnetism and spin splitting", "method": {"name": "r²SCAN", "program": "dft", "known_error": "Its classing of a given order agreed with a second analysis for all 137 antiferromagnets in our tests, so it is as sure as the calculated order and structure."}, "notes": ["In the calculated order, spins are opposed in half of the Ni–Ni pairs at 4.77 Å and in all at 5.52 Å. The real crystal's pattern can be another.", "The values leave out spin–orbit coupling.", "The remaining notes are on the crystal's structure and ground state.", "r²SCAN can give a metal moments that are too large, or that the real one lacks, and can choose the wrong order."], "values": {"is_altermagnet": false, "largest_spin_moment_within_a_sphere_μB": 0.74}, "structure": {"cell": {"a": 5.525, "b": 7.78, "c": 11.148}, "sites": [["Ta", "4a", 0, 0, 0], ["Ni", "4b", 0, 0, 0.5], ["Pt", "8i", 0, 0, 0.2498], ["Pt", "16j", 0.25, 0.25, 0.1213]], "relaxed_in": "r²SCAN", "starting_structure": "a calculated one from the Alexandria database"}, "ground_state": {"method": "r²SCAN", "program": "dft", "energy_above_hull_meV_per_atom": 65, "magnetic_order": "antiferromagnetic"}, "notes_on_the_results": {"notes": ["It isn't an altermagnet, since a translation takes one spin's atoms to the other's, which makes the two spins' bands the same at every k-point. None of the orders that were searched is one."]}}